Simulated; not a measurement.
{"formula": "Cs2AgAlAs2", "space_group": "Ibam", "property": "effective masses", "method": {"name": "r²SCAN+rVV10 without spin–orbit coupling or phonons, as the bare bands' conductivity masses, averaged over each edge's carriers at 300 K", "program": "The DFT code and BoltzTraP2 26.3.1", "known_error": "In our tests against HSE06 with spin–orbit coupling, r²SCAN's mean masses were 8% off for the electrons of 12 semiconductors and 13% off for the holes of nine, which were mostly too light."}, "notes": ["A carrier's mass is the harmonic mean over directions.", "The distance to the next band is the least at one k-point, among the states within 0.1 eV of the edge.", "Coordinates of k are in the reciprocal axes of the conventional cell.", "The remaining notes are on the crystal's structure and ground state.", "The gap in r²SCAN+rVV10 is typically 20 to 30% too narrow, by our tests."], "caution": "The crystal's structure or ground state is in some doubt; see the notes after the results.", "values": {"electron_mass_mₑ": 0.37, "electron_masses_by_direction_mₑ": {"along c": 0.22, "along a": 0.34, "along b": 1.7}, "electron_density_of_states_mass_mₑ": 0.48, "effective_density_of_conduction_states_at_300_K_per_cm3": 8.4e+18, "conduction_bottom_at": "Γ", "distance_to_the_next_conduction_band_eV": 0.23, "hole_mass_mₑ": 0.81, "hole_masses_by_direction_mₑ": {"along c": 0.49, "along a": 0.69, "along b": 4.6}, "hole_density_of_states_mass_mₑ": 1.5, "effective_density_of_valence_states_at_300_K_per_cm3": 4.8e+19, "valence_top_at": "zone-boundary point k = (0, 1, 0)", "distance_to_the_next_valence_band_eV": 0.21}, "structure": {"cell": {"a": 6.411, "b": 17.03, "c": 6.278}, "sites": [["Cs", "8j", 0.2157, 0.1757, 0], ["Ag", "4a", 0, 0, 0.25], ["Al", "4b", 0.5, 0, 0.25], ["As", "8j", 0.2115, 0.4156, 0]], "relaxed_in": "r²SCAN+rVV10", "starting_structure": "a calculated one from the Alexandria database"}, "ground_state": {"method": "r²SCAN+rVV10", "program": "dft", "energy_above_hull_meV_per_atom": 35, "magnetic_order": "none"}, "notes_on_the_results": {"notes": ["The remaining notes are on the crystal's structure and ground state.", "The crystal's strongest bonds, judged by their lengths, formed layers before its relaxation, and now form a three-dimensional network."]}, "run_times": {"this_property": ["r²SCAN+rVV10 single point with band energies, 6 runs (12 atoms, 32 k-points): from 5 s (bands at 32 k-points) to 48 s (bands at 320 k-points) on 16 vCPUs (Intel Xeon), summing to 2.7 min.", "BoltzTraP2, band interpolation and Boltzmann transport (12 atoms, 5 bands, 693 irreducible k-points): 12 s on 4 vCPUs (AMD EPYC).", "Together these used 44 vCPU-minutes."]}}